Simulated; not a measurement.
{"formula": "RaPbF4", "space_group": "P4/nmm", "property": "refractive index and optical absorption", "method": {"name": "r²SCAN+rVV10 by independent particles, moved to HSE06's gap, without excitons, local fields, phonons or spin–orbit coupling", "program": "dft", "known_error": "In our tests on 54 crystals with direct gaps over 1.2 eV, it missed the refractive index measured below the gap by 3% on average, while Abbe numbers were about a quarter too high, and absorption near the edge was often only half the measured."}, "notes": ["Local fields would lower the index and the absorption most for light polarised perpendicular to its layers. In our tests on four layered semiconductors, that index less the one within the layers was 0.2 to 0.6 too high, so a large birefringence may be half the real one, and a small one many times too small or of the wrong sign. If p, d or f levels of Pb form a band edge, spin–orbit coupling mixes them, which can shrink the spread between polarisations.", "The onsets share the error of HSE06's gap. In our tests on ten halides of Tl or Pb, HSE06 without spin–orbit coupling missed the measured gap by 0.3 eV on average, either way.", "In our tests on five halides of Tl or Pb, HSE06's gap with the coupling was 0.4 to 1.0 eV narrower than the measured one.", "The remaining notes are on the crystal's structure and ground state.", "Nearly all the compounds of Ra from which the hull is built are copies of like elements' compounds, so a missing competing phase is likelier than usual.", "Without spin–orbit coupling, the gap in r²SCAN+rVV10 of a halide of Tl or Pb is typically about 10% too narrow.", "With spin–orbit coupling a gap in r²SCAN+rVV10 is usually too narrow, so it needn't be nearer the real one than the gap without."], "caution": "Some of these results are doubtful; see the notes after them.", "structure": {"origin_choice": 2, "cell": {"a": 4.552, "c": 10.254}, "sites": [["Ra", "2c", 0.25, 0.25, 0.1398], ["Pb", "2c", 0.25, 0.25, 0.6037], ["F", "2a", 0.75, 0.25, 0], ["F", "2c", 0.25, 0.25, 0.8148], ["F", "4f", 0.75, 0.25, 0.3363]], "relaxed_in": "r²SCAN+rVV10", "starting_structure": "a guess, made by putting other elements into another crystal's structure, with its cell estimated from like compounds, by learned potentials and a fit to DFT's volumes"}, "values": {"refractive_index_at_long_wavelengths": 1.75, "electronic_permittivity": 3.05, "refractive_index_at_589_nm": 1.77, "refractive_index_at_589_nm_by_polarisation": {"across c": 1.78, "along c": 1.76}, "birefringence_at_long_wavelengths": 0.021, "birefringence_at_589_nm": 0.027, "abbe_number": 37, "onset_of_direct_absorption_at_1_per_μm_eV": 5.26, "onset_above_band_gap_eV": 0.0, "onset_of_direct_absorption_at_10_per_μm_eV": 5.29, "direct_absorption_at_589_nm_per_μm": 0, "efficiency_of_an_ideal_solar_cell_0.5_μm_thick_by_direct_absorption_percent": 0.0}, "ground_state": {"method": "r²SCAN+rVV10", "program": "dft", "energy_above_hull_meV_per_atom": 6, "magnetic_order": "none"}, "notes_on_the_results": {"notes": ["Every transition is moved up by 0.68 eV, which makes the least direct gap 5.26 eV, as in HSE06. That is also its band gap.", "The transition across r²SCAN+rVV10's least direct gap, at M, is allowed: its Kane energy 2|p|²/m is 3.99 eV, as a mean over polarisations (6.0 across c and 0.00 along c). Several states lie at each end, and the Kane energy is summed over those at one end.", "Some polarisation reaches 1 per μm at 5.26 eV, and at 6.08 eV all of them do, a spread of 0.82 eV. By axis, it is first reached at 5.26 eV across c and 6.08 eV along c.", "Up to 12 eV, the mean ε₂, smoothed by 0.1 eV, has peaks of 3.3 at 6.3 eV, 3.1 at 7.6 eV, 2.0 at 9.8 eV and 2.9 at 11.8 eV.", "Spin–orbit coupling, which is left out, narrows the least direct gap by 0.24 eV, and may move the onsets by as much."]}, "run_times": {"this_property": ["HSE06 single point (12 atoms, 32 k-points): 19 s on 16 vCPUs (Intel Xeon).", "r²SCAN+rVV10 single point with independent-particle optics, 2 runs (12 atoms, 72 k-points): 39 s (1 k-point for the optics, 36 empty bands) and 2.9 min (53 empty bands, k·p interpolation between the k-points) on 4 vCPUs (Intel Xeon).", "Together these used 19 vCPU-minutes."]}}